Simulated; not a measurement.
{"formula": "C9H12O5", "space_group": "P-1", "property": "Bader charges", "method": {"name": "r²SCAN+rVV10, with Bader's analysis of the density", "program": "our DFT code", "known_error": "In our tests on over 100 crystals, our DFT code's and VASP's mean charges of an element differed by 0.01 e in the median, and by about 0.3 e at most, in perchlorates, where our DFT code's match a calculation with all the electrons."}, "notes": ["Sites are numbered by element in the order of the structure's list, and are given only where an element's atoms differ by 0.05 e or more.", "A Bader charge is not an oxidation state: in a salt it's usually smaller, and in an alloy it also counts how the atoms share the space.", "Our own script averages the atoms' charges, and gives any maximum of the density on a bond between two like atoms of a non-metal or metalloid to those atoms.", "The remaining notes are on the crystal's structure and ground state.", "In a crystal of molecules, the gap in r²SCAN+rVV10 was typically 35 to 45% narrower than by G₀W₀ in our tests."], "values": {"mean_charges_e": {"C": 0.52, "H": 0.11, "O": -1.19}, "charges_of_unlike_sites_e": {"C1": 1.64, "C2": 0.48, "C3": 1.66, "C4": 0.41, "C5": 0.02, "C6": 0.47, "C7": 0.01, "C8": -0.01, "C9": -0.02, "H1": 0.05, "H2": 0.08, "H3": 0.66, "H4": 0.04, "H5": 0.09, "H6": 0.08, "H7": 0.08, "H8": 0.01, "H9": 0.06, "H10": 0.03, "H11": 0.09, "H12": 0.02, "O1": -1.16, "O2": -1.07, "O3": -1.25, "O4": -1.24, "O5": -1.23}, "mean_basin_volumes_Å3": {"C": 7.1, "H": 5.8, "O": 15.4}}, "structure": {"cell": {"a": 5.568, "b": 7.619, "c": 10.235, "alpha": 101.99, "beta": 96.64, "gamma": 90.94}, "sites": [["C", "2i", -0.0037, 0.1573, 0.1489], ["C", "2i", 0.1654, 0.1399, 0.8219], ["C", "2i", 0.1631, 0.7137, 0.6016], ["C", "2i", 0.1566, 0.4498, 0.1623], ["C", "2i", 0.222, 0.945, 0.8265], ["C", "2i", 0.2645, 0.0457, 0.6233], ["C", "2i", 0.305, 0.8761, 0.6842], ["C", "2i", 0.4, 0.2514, 0.8291], ["C", "2i", 0.4716, 0.1833, 0.6855], ["H", "2i", 0.0352, 0.1962, 0.8888], ["H", "2i", 0.1028, 0.5821, 0.2097], ["H", "2i", 0.2, 0.4707, 0.5067], ["H", "2i", 0.2047, 0.449, 0.0619], ["H", "2i", 0.2234, 0.0199, 0.5144], ["H", "2i", 0.3095, 0.4085, 0.2238], ["H", "2i", 0.3698, 0.9335, 0.9037], ["H", "2i", 0.3632, 0.3942, 0.8468], ["H", "2i", 0.3518, 0.876, 0.3138], ["H", "2i", 0.4708, 0.2909, 0.6299], ["H", "2i", 0.4955, 0.8454, 0.6935], ["H", "2i", 0.463, 0.7711, 0.0913], ["O", "2i", 0.0511, 0.6691, 0.8456], ["O", "2i", 0.0609, 0.1236, 0.6844], ["O", "2i", 0.0587, 0.2918, 0.4256], ["O", "2i", 0.1895, 0.0952, 0.1264], ["O", "2i", 0.2999, 0.5797, 0.5608]], "relaxed_in": "r²SCAN+rVV10", "starting_structure": "a measured one from the Crystallography Open Database"}, "ground_state": {"method": "r²SCAN+rVV10", "program": "our DFT code", "energy_above_hull_meV_per_atom": 192, "magnetic_order": "none"}, "notes_on_the_results": {"notes": ["The remaining notes are on the crystal's structure and ground state.", "Its volume ends 8% smaller than in the measured structure from which it began. The calculation leaves out thermal and zero-point expansion."]}, "run_times": {"this_property": ["Our DFT code, r²SCAN+rVV10 single point with Bader charges (52 atoms, 96 k-points): 28 s on 16 vCPUs (AMD EPYC)."]}}